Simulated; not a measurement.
{"formula": "SrV7O12", "space_group": "C2/m", "property": "phonon spectrum", "method": {"name": "harmonic phonons by finite displacements in r²SCAN+U", "program": "Our DFT code for the forces and phonopy 4.13 for the interpolation, with our own scripts for the force constants and sums", "known_error": "In our tests of r²SCAN, 11 of 136 crystals with a measured structure had an imaginary mode, and in 7 crystals whose lowest mode was at 20i to 73i cm⁻¹, VASP's lay within 9 cm⁻¹ of it."}, "notes": ["The force constants are from frozen waves at 6 distinct wavevectors, on a superlattice that is at least 12 Å across.", "The electrons are smeared by 0.15 eV, which weakens any anomaly that comes from the Fermi surface.", "The zone's boundary is listed only where a wave doubles the cell.", "r²SCAN can invent an imaginary mode in a magnetic metal: in our test it gave a stable ferromagnet (hcp Co) a large one, in two programs.", "The k-points can move a metal's low modes far: in our tests a denser mesh raised one by half in one metal, and made a large imaginary one real in another.", "The dispersion's lines are in the reciprocal axes of the conventional cell, and run from Γ up to the wave that doubles the primitive cell. A point with * is interpolated, which is least sure for the lowest branches, and can make a real mode imaginary.", "A negative frequency is an imaginary one.", "Wavevectors q are in the reciprocal axes of the conventional cell.", "The remaining notes are on the crystal's structure and ground state.", "r²SCAN+U can choose the wrong magnetic order, or give one to a crystal that really has none.", "With a U, an order of the d orbitals can distort a crystal far more than it really does."], "caution": "Some of these results are doubtful; see the notes after them.", "values": {"has_imaginary_modes": true, "most_imaginary_frequency_cm-1": -401, "most_imaginary_at": "q = (0, 0, 1/2)", "highest_frequency_cm-1": 624, "optical_frequencies_at_gamma_cm-1": [-245, 101, 118, 121, 124, 126, 133, 142, 145, 148, 149, 164, 179, 194, 196, 212, 212, 225, 236, 240, 260, 273, 308, 321, 325, 325, 338, 386, 387, 402, 408, 408, 420, 422, 425, 440, 445, 459, 468, 470, 484, 486, 490, 503, 505, 507, 516, 521, 522, 535, 557, 561, 561, 568, 587, 603, 613], "frequencies_at_zone_boundary_cm-1": {"q = (0, 0, 1/2)": [-401, 79, 80, 84, 111, 115, 119, 133, 138, 147, 152, 161, 162, 163, 190, 206, 206, 226, 234, 246, 247, 256, 276, 277, 286, 289, 306, 311, 318, 327, 361, 361, 362, 364, 379, 386, 400, 416, 438, 439, 448, 451, 469, 470, 474, 480, 496, 499, 507, 520, 522, 523, 530, 538, 545, 566, 600, 601, 611, 616], "q = (1, 0, 0)": [-331, -95, -85, 24, 77, 122, 125, 137, 142, 142, 148, 165, 183, 198, 204, 209, 225, 241, 242, 263, 266, 270, 274, 283, 284, 297, 304, 321, 321, 324, 328, 344, 346, 348, 380, 400, 405, 408, 426, 433, 445, 451, 474, 479, 486, 486, 495, 500, 500, 501, 521, 531, 534, 543, 545, 567, 594, 596, 619, 624], "q = (1, 0, 1/2)": [-279, -24, 79, 99, 101, 110, 121, 130, 137, 137, 147, 148, 154, 166, 177, 178, 203, 220, 236, 240, 272, 275, 280, 282, 284, 289, 297, 298, 335, 346, 352, 353, 359, 381, 391, 409, 417, 419, 431, 439, 458, 460, 467, 474, 478, 478, 493, 508, 510, 519, 523, 525, 526, 534, 541, 553, 588, 598, 607, 609], "q = (1/2, 1/2, 0)": [-48, 73, 86, 102, 110, 119, 123, 136, 137, 144, 145, 154, 162, 176, 188, 193, 213, 225, 241, 252, 257, 270, 287, 289, 293, 301, 305, 327, 340, 353, 356, 368, 380, 388, 391, 392, 397, 419, 424, 438, 450, 455, 461, 471, 474, 481, 501, 503, 511, 514, 523, 523, 533, 539, 546, 549, 573, 605, 607, 615], "q = (1/2, 1/2, 1/2)": [55, 74, 81, 86, 109, 123, 130, 137, 142, 143, 149, 153, 162, 181, 194, 199, 211, 233, 246, 248, 271, 274, 286, 288, 297, 305, 307, 334, 350, 352, 356, 369, 378, 378, 389, 396, 408, 437, 437, 439, 452, 455, 463, 470, 482, 485, 492, 499, 503, 507, 521, 522, 534, 542, 546, 565, 570, 602, 607, 614]}, "dispersion_cm-1": {"(ζ, 0, 0)": {"ζ = 0": [-245, 0, 0, 0, 101, 118, 121, 124, 126, 133, 142, 145, 148, 149, 164, 179, 194, 196, 212, 212, 225, 236, 240, 260, 273, 308, 321, 325, 325, 338, 386, 387, 402, 408, 409, 420, 422, 425, 440, 445, 459, 468, 470, 484, 486, 490, 503, 505, 507, 516, 521, 522, 535, 557, 561, 561, 568, 587, 603, 613], "ζ = 1/2*": [-329, -68, -24, 59, 91, 125, 130, 132, 135, 145, 148, 157, 162, 174, 180, 198, 202, 212, 215, 242, 247, 250, 272, 274, 290, 292, 295, 314, 333, 344, 365, 366, 371, 381, 383, 388, 409, 418, 434, 441, 455, 457, 459, 466, 473, 488, 495, 505, 508, 515, 518, 531, 533, 543, 546, 564, 592, 599, 604, 615], "ζ = 2/3*": [-338, -84, -73, 74, 84, 125, 134, 136, 142, 146, 154, 156, 170, 181, 188, 203, 209, 222, 222, 255, 259, 261, 281, 281, 285, 297, 302, 315, 324, 330, 346, 352, 365, 368, 380, 389, 405, 415, 434, 434, 450, 450, 460, 467, 474, 488, 498, 502, 508, 509, 522, 527, 535, 541, 544, 566, 593, 599, 613, 618], "ζ = 1": [-331, -95, -85, 24, 77, 122, 125, 137, 142, 142, 148, 165, 183, 198, 204, 209, 225, 241, 242, 263, 266, 270, 274, 283, 284, 297, 304, 321, 321, 324, 328, 344, 346, 348, 380, 400, 405, 408, 426, 433, 445, 451, 474, 479, 486, 486, 495, 500, 500, 501, 521, 531, 534, 543, 545, 567, 594, 596, 619, 624]}, "(0, ζ, 0)": {"ζ = 0": [-245, 0, 0, 0, 101, 118, 121, 124, 126, 133, 142, 145, 148, 149, 164, 179, 194, 196, 212, 212, 225, 236, 240, 260, 273, 308, 321, 325, 325, 338, 386, 387, 402, 408, 409, 420, 422, 425, 440, 445, 459, 468, 470, 484, 486, 490, 503, 505, 507, 516, 521, 522, 535, 557, 561, 561, 568, 587, 603, 613], "ζ = 1/2*": [-72, 22, 94, 99, 106, 116, 126, 128, 137, 144, 150, 155, 164, 181, 196, 199, 205, 218, 223, 254, 263, 274, 274, 279, 291, 293, 306, 337, 344, 364, 366, 374, 375, 391, 398, 399, 409, 432, 436, 446, 454, 460, 462, 470, 479, 499, 501, 504, 505, 513, 516, 526, 539, 541, 543, 552, 572, 589, 615, 619], "ζ = 1": [-331, -95, -85, 24, 77, 122, 125, 137, 142, 142, 148, 165, 183, 198, 204, 209, 225, 241, 242, 263, 266, 270, 274, 283, 284, 297, 304, 321, 321, 324, 328, 344, 346, 348, 380, 400, 405, 408, 426, 433, 445, 451, 474, 479, 486, 486, 495, 500, 500, 501, 521, 531, 534, 543, 545, 567, 594, 596, 619, 624]}, "(0, 0, ζ)": {"ζ = 0": [-245, 0, 0, 0, 101, 118, 121, 124, 126, 133, 142, 145, 148, 149, 164, 179, 194, 196, 212, 212, 225, 236, 240, 260, 273, 308, 321, 325, 325, 338, 386, 387, 402, 408, 409, 420, 422, 425, 440, 445, 459, 468, 470, 484, 486, 490, 503, 505, 507, 516, 521, 522, 535, 557, 561, 561, 568, 587, 603, 613], "ζ = 1/4*": [-331, 31, 68, 90, 91, 114, 123, 133, 135, 137, 139, 151, 157, 164, 169, 189, 208, 212, 226, 227, 243, 245, 256, 265, 265, 302, 314, 322, 336, 351, 361, 371, 377, 387, 391, 401, 404, 420, 442, 444, 451, 457, 469, 473, 485, 487, 497, 502, 509, 518, 521, 525, 534, 547, 552, 561, 590, 595, 604, 616], "ζ = 1/2": [-401, 79, 80, 84, 111, 115, 119, 133, 138, 147, 152, 161, 162, 163, 190, 206, 206, 226, 234, 246, 247, 256, 276, 277, 286, 289, 306, 311, 318, 327, 361, 361, 362, 364, 379, 386, 400, 416, 438, 439, 448, 451, 469, 470, 474, 480, 496, 499, 507, 520, 522, 523, 530, 538, 545, 566, 600, 601, 611, 616]}}, "density_of_states": {"bin_width_cm-1": 40, "percent_of_modes": [1, 2, 5, 11, 6, 6, 7, 7, 6, 7, 6, 9, 10, 8, 3, 4], "percent_imaginary": 2.0}, "mean_frequency_cm-1": null, "zero_point_energy_meV_per_atom": null, "vibrational_entropy_J_per_K_mol_atoms": null, "isochoric_heat_capacity_J_per_K_mol_atoms": null}, "structure": {"cell": {"a": 10.556, "b": 7.486, "c": 7.453, "beta": 134.84}, "sites": [["Sr", "2a", 0, 0, 0], ["V", "2b", 0, 0.5, 0], ["V", "2c", 0, 0, 0.5], ["V", "2d", 0, 0.5, 0.5], ["V", "4e", 0.25, 0.25, 0], ["V", "4f", 0.25, 0.25, 0.5], ["O", "4i", 0.1804, 0, 0.4893], ["O", "4i", 0.1872, 0, 0.8748], ["O", "8j", 0.0079, 0.3111, 0.191], ["O", "8j", 0.1895, 0.3171, 0.6917]], "relaxed_in": "r²SCAN+U (U = 1 eV on V)", "starting_structure": "a guess, made by putting other elements into another crystal's structure, and relaxing or resizing it with learned potentials"}, "ground_state": {"method": "r²SCAN+U", "program": "our DFT code", "energy_above_hull_meV_per_atom": 108, "magnetic_order": "ferromagnetic"}, "notes_on_the_results": {"notes": ["The imaginary modes weren't calculated again with more k-points, although too few can make one where the bands are steep.", "There are imaginary modes at 5 of the 6 wavevectors that were calculated. The lowest calculated mode is 401i cm⁻¹ at q = (0, 0, 1/2). It has 93% of its kinetic energy on O. O moves furthest. So the crystal, as calculated, would distort at 0 K.", "The sums over the modes don't count as values, since they need every mode to be real. With every imaginary mode, which is 2.0% of all, taken as a real one of the same size, the sums over the zone give a mean frequency of 341 cm⁻¹, a zero-point energy of 63.4 meV per atom, and at 298 K an entropy of 19.5 and a heat capacity of 19.5 J/(K·mol of atoms).", "It's calculated as a metal, without LO–TO splitting, so if the real crystal has a gap, the top of each band of modes may be too low.", "The forces are those of its calculated ferromagnetic order at 0 K.", "Its d or f orbitals are ordered, and how its modes split depends on which of their states the search found.", "The remaining notes are on the crystal's structure and ground state.", "The crystal's relaxation began in space group Im-3 with 20 atoms in the primitive cell, and didn't keep that symmetry.", "The crystal comes out as a metal with its U, which suits insulators: a U favours moments, and an order of charges or orbitals that would open a gap can be missed."]}, "run_times": {"this_property": ["Our DFT code, r²SCAN+U single point, 162 runs (spin-polarised): from 41 s (20 atoms, 6×6×6 k-mesh) to 5.0 min (40 atoms, 108 k-points) on 16 vCPUs (AMD EPYC), summing to 8.8 h.", "phonopy, phonon spectrum and thermal properties from given force constants (20 atoms): 2 s on 4 vCPUs (AMD EPYC).", "phonopy, phonon density of states from given force constants (20 atoms): 1 s on 4 vCPUs (AMD EPYC).", "phonopy, phonon dispersion from given force constants (20 atoms): 1 s on 4 vCPUs (AMD EPYC).", "Together these used 141 vCPU-hours."]}}